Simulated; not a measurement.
{"formula": "Mn4Ni15Zn", "space_group": "P4/mmm", "property": "relaxed structure and formation energy", "method": {"name": "r²SCAN", "program": "dft", "known_error": "On magnetic metals in our tests, it missed measured formation enthalpies by 0.08 eV per atom and volumes by 2% on average. Its competing phases and elements may have used any of our builds. Put on one zero, their energies agreed within 0.13 meV per atom in nine of ten, but about one magnetic run in fifty ended in another state."}, "notes": ["A learned potential took the relaxation's first steps, and DFT finished it. No distortion of lower symmetry was looked for, except any that an order of spins or orbitals brings, so the crystal may be unstable against one.", "The hull is built from a list of measured and predicted phases of these elements, in the same method. Most of those were relaxed by a learned potential and then loosely by DFT, which in a few left the potential's cell as it was.", "In our tests the cohesive energies of 22 transition metals missed by 0.4 eV per atom on average, and a compound carries its elements' errors in proportion.", "The states at the Fermi level are averaged over about 0.1 eV.", "A label such as Mn1 counts that element's sites, in the structure's order.", "The formation energy is relative to antiferromagnetic δ-Mn (lower in r²SCAN than its usual form), ferromagnetic fcc Ni and hcp Zn.", "Our list of phases has no other structure of this formula, so none was compared.", "r²SCAN can give a metal moments that are too large, or that the real one lacks, and can choose the wrong order."], "values": {"formation_energy_eV_per_atom": -0.183, "energy_above_hull_meV_per_atom": 5, "cohesive_energy_eV_per_atom": 4.39, "band_gap_eV": 0.0, "states_at_fermi_level_per_eV_per_atom": 0.51, "unenhanced_sommerfeld_coefficient_mJ_per_K2_per_mol_of_atoms": 1.2, "density_g_per_cm3": 8.69, "volume_Å3_per_atom": 11.13, "magnetic_order": "ferromagnetic", "kind_of_order_is_decided_in_this_method": true, "net_moment_μB_per_formula_unit": 23.38, "dimensions_of_bonding": 3, "is_polar": false, "nearest_neighbours_Å": {"Ni–Ni": 2.49, "Ni–Zn": 2.49, "Mn–Ni": 2.5}, "neighbours": {"Mn1 and Mn2": "12 Ni at 2.50 to 2.51 Å [cuboctahedron]", "Ni1": "8 Ni at 2.49 Å and 4 Zn at 2.51 Å [cuboctahedron]", "Ni2, Ni3, Ni4 and Ni6": "8 Ni at 2.50 to 2.51 Å and 4 Mn at 2.51 Å [cuboctahedron]", "Ni5": "8 Ni (2 at 2.49, 2 at 2.50 and 4 at 2.51 Å), 2 Zn at 2.49 Å and 2 Mn at 2.50 Å [cuboctahedron]", "Zn": "12 Ni (8 at 2.49 and 4 at 2.51 Å) [cuboctahedron]"}, "shortest_distances_of_other_pairs_Å": {"Mn–Zn": 3.52, "Mn–Mn": 3.55, "Zn–Zn": 3.55}, "lowest_mixture_of_other_formulas": [{"formula": "MnNi3", "space_group": "Pm-3m", "share_of_atoms": 0.8, "formation_energy_eV_per_atom": -0.203, "structure_is_from": "the Materials Project"}, {"formula": "NiZn", "space_group": "P4/mmm", "share_of_atoms": 0.1, "formation_energy_eV_per_atom": -0.254, "structure_is_from": "the Materials Project"}, {"formula": "Ni", "share_of_atoms": 0.1}], "energy_above_that_mixture_meV_per_atom": 5}, "structure": {"cell": {"a": 3.545, "c": 17.709}, "sites": [["Mn", "2g", 0, 0, 0.1989], ["Mn", "2g", 0, 0, 0.3998], ["Ni", "1c", 0.5, 0.5, 0], ["Ni", "2e", 0, 0.5, 0.5], ["Ni", "2h", 0.5, 0.5, 0.199], ["Ni", "2h", 0.5, 0.5, 0.3995], ["Ni", "4i", 0, 0.5, 0.0991], ["Ni", "4i", 0, 0.5, 0.2993], ["Zn", "1a", 0, 0, 0]], "relaxed_in": "r²SCAN", "before_relaxation": {"source": "a calculated one from the Alexandria database", "space_group": "P4/mmm", "cell": {"a": 3.563, "c": 17.774}, "sites": [["Mn", "2g", 0, 0, 0.1997], ["Mn", "2g", 0, 0, 0.4001], ["Ni", "1c", 0.5, 0.5, 0], ["Ni", "2e", 0, 0.5, 0.5], ["Ni", "2h", 0.5, 0.5, 0.2004], ["Ni", "2h", 0.5, 0.5, 0.3999], ["Ni", "4i", 0, 0.5, 0.1009], ["Ni", "4i", 0, 0.5, 0.3], ["Zn", "1a", 0, 0, 0]]}}, "notes_on_the_results": {"notes": ["The relaxed crystal is itself among the listed phases, one from Alexandria."]}, "run_times": {"relaxation_and_ground_state": ["The learned potential PET-OMat, first guess at the structure, which DFT may not use (20 atoms): 8 s on 4 vCPUs (Intel Xeon).", "r²SCAN single point (20 atoms, 50 k-points, spin-polarised): 12 s on 4 vCPUs (AMD EPYC).", "r²SCAN single point, 23 runs (spin-polarised): from 12 s (20 atoms, 256 k-points, light settings) to 3.7 min (40 atoms, 484 k-points) on 16 vCPUs, summing to 23 min.", "r²SCAN relaxation (20 atoms, 256 k-points, spin-polarised, 4 steps): 32 s on 16 vCPUs (AMD EPYC).", "r²SCAN single point, 6 runs (40 atoms, 128 k-points, spin-polarised, light settings): 77 s to 3.5 min each on 16 vCPUs, summing to 13 min.", "r²SCAN single point with band energies (20 atoms, 968 k-points, bands at 130 k-points, spin-polarised): 53 s on 16 vCPUs (AMD EPYC).", "Together these used 10 vCPU-hours."]}}